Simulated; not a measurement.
{"property": "binding energies and charge levels of a defect pair", "host": "crystalline InGaZnO₄, with Ga and Zn ordered in rows", "formula": "InGaZnO4", "space_group": "P2/m", "defect": "Al on a site of Zn next to N on a site of O", "symbol": "Al_Zn–N_O", "method": "The defects' values and the gaps are calculated by DFT, and not measured. The main ones are the hybrid HSE06's, with PBE0's and r²SCAN's beside them where those were obtained. The program is the DFT code, a plane-wave PAW code, at 420 eV, with one mean-value k-point in each supercell. In every functional the cell is held at r²SCAN's lattice, and the host's sites and the distances between them are r²SCAN's. At each charge r²SCAN relaxed many starts in the small cell (sites, bonds made or broken, spins and random moves), and the best of those in the main cell. HSE06 then relaxed the best few at the charges that might be stable, with further starts where a carrier might settle on one atom. PBE0, whose gap is wider, relaxed HSE06's lowest states again. Charged cells have Kumagai and Oba's correction (Phys. Rev. B 89, 195205), by our own code, with the static permittivity. Band edges are the perfect crystal's in the same functional, a hybrid's from a coarse mesh plus r²SCAN's change to a fine one, and they aren't shifted to the measured gap. As a check of the size, r²SCAN's lowest structures were relaxed again in the large cell. There is no spin–orbit coupling, dispersion term or vibrational energy. Each run's spin is collinear and fixed. Open shells with no net spin were tried only on dangling bonds in a covalent crystal, or where some moments had turned over by themselves. Holes on separate anions were mostly tried only with parallel spins, so their net spin is undecided.", "known_error": "Against 60 measured levels of pairs, most of them in Si and none a deep one in an oxide, this method's HSE06 missed by 0.09 eV on average and by at most 0.42, so close levels or spins may be in the wrong order, and 14 of the 60 came out metastable or at or beyond a band's edge. Against 18 measured binding energies HSE06 missed by 0.21 eV on average and by at most 0.74, nearly always binding too strongly. Other functionals' values weren't checked against measurements. Levels in wide-gap oxides and nitrides are probably less sure, since they move with the share of exact exchange. The large cell moved about 95% of r²SCAN's levels and bindings by 0.09 eV or less, though it tends to move a layered host's further. Searching 61 defects again, with three times the random moves, found a lower state in HSE06 for 5 of them, by 0.2 to 0.5 eV, and at 7 of 183 stable charges.", "definitions": "The two parts are nearest neighbours of their kinds of site, except where an atom has left its site and joins them, and an interstitial lies beside its partner or on an atom beside it. A binding energy is the separate parts' energy less the pair's, so it's positive where they attract. At a fixed charge the parts share it in the cheapest way that their counted states allow, which may leave a hole (h⁺) or an electron (e⁻) to the crystal. At a given Fermi level each has its own stable charge, and electrons come and go at that level. A neutral defect is the lowest of its neutral state and its charged ones with their carriers given to the crystal, at the band's edge or self-trapped. Each charge has the lowest sites, shape and spin that were found for it, so a level may join states on unlike sites. Levels are thermodynamic. Stable charges, structures and unlabelled values are HSE06's. A level at or just beyond an edge is of a localised state, and may lie inside the real gap, above all where HSE06's is too narrow. Another functional's values are for the same charges, from its own valence band, and may lie outside its own gap. They're left out where no such state was obtained in it, or its lowest isn't counted. A state isn't counted if a carrier has over 30% of its weight spread on the far half of the atoms, so shallow, hydrogen-like levels are missing, and such a donor or acceptor shows as charged across the gap. Nor is one in which the host breaks down at an extreme charge, by joining its anions with more holes than the parts bring or by further atoms leaving their sites, though most that have a milder charge's shape do count, as do most pairs with v_O at +2. Such states weren't searched in full. A state's energy is its cell's less the perfect cell's, with its electrons exchanged at the valence band's top and no reservoir for its atoms. Its nearest atoms are in Å from its middle. An atom's moment is the spin in its share of the cell, which can be a neighbour's dangling bond's. A small v is a vacancy.", "notes_with_values_in_HSE06_unless_they_name_another_method": ["Some of these results are doubtful; see the notes after them."], "band_gap_eV": {"HSE06": 2.98, "PBE0": 3.68, "r2SCAN": 1.78}, "binding_energies": {"at_fixed_charge": [{"reaction": "Al_Zn(+1) + N_O(+4) → Al_Zn–N_O(+5)", "doubt": "Undecided, since in HSE06 it would move by +0.3 eV with the rearranged states that aren't counted.", "binding_eV": {"HSE06": -1.94, "PBE0": -1.95, "r2SCAN": -1.99, "r2SCAN_in_the_large_cell": -2.03}}, {"reaction": "Al_Zn(+1) + N_O(0) → Al_Zn–N_O(+1)", "binding_eV": {"HSE06": -0.02, "PBE0": -0.02, "r2SCAN": -0.05, "r2SCAN_in_the_large_cell": -0.05}}, {"reaction": "Al_Zn(+1) + N_O(-1) → Al_Zn–N_O(0)", "binding_eV": {"HSE06": 0.77, "PBE0": 0.77, "r2SCAN": 0.75, "r2SCAN_in_the_large_cell": 0.74}}], "by_fermi_level_in_HSE06": [{"fermi_level": "the valence band's top", "reaction": "Al_Zn(+1) + N_O(+5) + e⁻ → Al_Zn–N_O(+5)", "doubt": "Undecided, since in HSE06 it would move by +0.3 eV with the rearranged states that aren't counted.", "binding_eV": {"HSE06": -2.13}}, {"fermi_level": "mid-gap", "reaction": "Al_Zn(+1) + N_O(0) + e⁻ → Al_Zn–N_O(0)", "binding_eV": {"HSE06": 0.14}}, {"fermi_level": "the conduction band's bottom", "reaction": "Al_Zn(+1) + N_O(-1) → Al_Zn–N_O(0)", "binding_eV": {"HSE06": 0.77}}], "between_neutral_defects_in_HSE06": {"binding_eV": {"HSE06": 1.63}, "with_their_carriers_in_the_crystal": ["Al_Zn(+1)"]}, "further_apart_in_r2SCAN": {"charge": 0, "about": "Some pairings beyond nearest neighbours, on the nearest pair's kinds of site, each relaxed once at its spin, with no search. A negative energy means that it's bound more strongly.", "pairings": [{"sites_apart_Å": 3.79, "energy_above_the_nearest_pair_eV": {"r2SCAN": 0.47}}, {"sites_apart_Å": 3.85, "energy_above_the_nearest_pair_eV": {"r2SCAN": 0.48}}, {"sites_apart_Å": 4.04, "energy_above_the_nearest_pair_eV": {"r2SCAN": 0.29}}, {"sites_apart_Å": 5.02, "energy_above_the_nearest_pair_eV": {"r2SCAN": 0.44}}, {"sites_apart_Å": 5.02, "energy_above_the_nearest_pair_eV": {"r2SCAN": 0.45}}]}}, "stable_charges_in_HSE06": [5, 1, 0], "charge_transition_levels": [{"transition": "(+5/+1)", "above_valence_band_eV": {"HSE06": 0.57, "PBE0": 0.95, "r2SCAN": -0.5, "r2SCAN_in_the_large_cell": -0.57}, "below_conduction_band_in_HSE06_eV": 2.42}, {"transition": "(+1/0)", "above_valence_band_eV": {"HSE06": 1.33, "PBE0": 1.72, "r2SCAN": 0.5, "r2SCAN_in_the_large_cell": 0.49}, "below_conduction_band_in_HSE06_eV": 1.65}], "levels_of_metastable_charges_between": [{"transition": "(+5/+4)", "above_valence_band_eV": {"HSE06": 1.14, "r2SCAN": 0.05}, "below_conduction_band_in_HSE06_eV": 1.85}, {"transition": "(+4/+3)", "above_valence_band_eV": {"HSE06": 0.27, "r2SCAN": -0.81}, "below_conduction_band_in_HSE06_eV": 2.71}, {"transition": "(+3/+2)", "above_valence_band_eV": {"HSE06": 0.33, "r2SCAN": -0.55}, "below_conduction_band_in_HSE06_eV": 2.65}, {"transition": "(+2/+1)", "above_valence_band_eV": {"HSE06": 0.53, "PBE0": 0.9, "r2SCAN": -0.67, "r2SCAN_in_the_large_cell": -0.69}, "below_conduction_band_in_HSE06_eV": 2.45}], "parts_alone": {"Al_Zn": {"stable_charges_in_HSE06": [1], "charge_transition_levels": []}, "N_O": {"stable_charges_in_HSE06": [5, 4, 0, -1], "charge_transition_levels": [{"transition": "(+5/+4)", "above_valence_band_eV": {"HSE06": 0.19, "PBE0": 0.57, "r2SCAN": -0.74, "r2SCAN_in_the_large_cell": -0.77}, "below_conduction_band_in_HSE06_eV": 2.79}, {"transition": "(+4/0)", "above_valence_band_eV": {"HSE06": 1.05, "PBE0": 1.43, "r2SCAN": -0.01, "r2SCAN_in_the_large_cell": -0.07}, "below_conduction_band_in_HSE06_eV": 1.94}, {"transition": "(0/-1)", "above_valence_band_eV": {"HSE06": 2.12, "PBE0": 2.51, "r2SCAN": 1.29, "r2SCAN_in_the_large_cell": 1.28}, "below_conduction_band_in_HSE06_eV": 0.86}], "levels_of_metastable_charges_between": [{"transition": "(+4/+3)", "above_valence_band_eV": {"HSE06": 1.47, "PBE0": 1.85, "r2SCAN": 0.23, "r2SCAN_in_the_large_cell": 0.19}, "below_conduction_band_in_HSE06_eV": 1.51}, {"transition": "(+3/+2)", "above_valence_band_eV": {"HSE06": 1.02, "PBE0": 1.41, "r2SCAN": 0.13, "r2SCAN_in_the_large_cell": -0.02}, "below_conduction_band_in_HSE06_eV": 1.96}, {"transition": "(+2/+1)", "above_valence_band_eV": {"HSE06": 1.25}, "below_conduction_band_in_HSE06_eV": 1.73}, {"transition": "(+1/0)", "above_valence_band_eV": {"HSE06": 0.44}, "below_conduction_band_in_HSE06_eV": 2.54}]}}, "states": [{"method": "HSE06", "charge": 6, "stable_for_fermi_levels_eV": null, "net_spin_μB": 0, "structure": "One Al lies 0.33 Å from a 5-fold site of Zn, with 5 O at 1.74 to 1.98 Å. One N lies between the sites, with 3 O at 1.37 to 1.42 Å and 1 In at 2.40 Å. A 4-fold site of O is empty, 4.08 Å from the Al and 2.14 Å from the N. Those two atoms are 2.53 Å apart. Of the host's other atoms, these have drawn together: In–O from 3.27 to 2.19 Å. Of the host's other atoms, these have drawn apart: Ga–O from 1.89 to 2.52 Å and In–O from 2.17 to 2.84 Å.", "energy_eV": {"HSE06": 2957.993}, "of_which_Kumagai_Oba_correction_eV": 4.59}, {"method": "HSE06", "charge": 5, "stable_for_fermi_levels_eV": [0.0, 0.57], "net_spin_μB": 1, "structure": "One Al lies on a 5-fold site of Zn, with 5 O at 1.79 to 2.03 Å. One N lies between the sites, with 2 O at 1.30 to 1.42 Å and 1 In at 2.30 Å. A 4-fold site of O is empty, 3.90 Å from the Al and 1.82 Å from the N. Those two atoms are 2.75 Å apart. Of the host's other atoms, these have drawn together: In–Ga from 3.63 to 3.04 Å, In–O from 3.38 to 2.19 Å and In–O from 3.38 to 2.41 Å. Of the host's other atoms, these have drawn apart: In–O from 2.17 to 2.91 Å and Zn–O from 1.98 to 2.85 Å. Its largest moments, in μB, are 0.59 on N, 0.23 on O and 0.11 on O.", "energy_eV": {"HSE06": 2957.885}, "of_which_Kumagai_Oba_correction_eV": 2.881, "nearest_atoms": ["Al -1.58 -0.05 1.49", "N -0.11 0.10 -0.84", "O -1.38 0.12 -0.53", "O 0.01 0.65 -2.15", "O -1.54 1.74 1.51", "O -0.02 -0.94 1.53", "O -3.14 -0.94 1.36", "O -1.53 -0.03 3.42", "Ga 1.62 -0.07 1.60", "In 0.03 -1.51 -2.48", "In 3.51 -1.10 -1.82", "In 1.73 2.10 -1.85", "O 3.13 -1.00 1.19", "O 1.60 1.72 1.19", "O 3.20 0.84 -2.74", "O 0.00 2.87 -0.81", "In -1.74 2.05 -2.12", "O 1.94 -2.07 -2.80", "Ga -1.55 1.89 3.78", "O -1.62 1.80 -4.51"], "next_state_found": {"method": "HSE06", "higher_by_eV": {"HSE06": 0.24}, "net_spin_μB": 1, "structure": "One Al lies 0.43 Å from a 5-fold site of Zn, with 5 O at 1.74 to 1.98 Å. One N lies between the sites, with 2 O at 1.31 to 1.39 Å and 1 In at 2.36 Å. A 4-fold site of O is empty, 4.15 Å from the Al and 1.91 Å from the N. Those two atoms are 2.46 Å apart. Of the host's other atoms, these have drawn together: In–O from 3.27 to 2.34 Å. Of the host's other atoms, these have drawn apart: O–Ga from 1.89 to 2.58 Å. Its largest moments, in μB, are 0.64 on N and 0.21 on O."}}, {"method": "HSE06", "charge": 4, "stable_for_fermi_levels_eV": null, "net_spin_μB": 0, "structure": "One Al lies 0.33 Å from a 5-fold site of Zn, with 5 O at 1.76 to 1.98 Å. One N lies between the sites, with 2 O at 1.44 to 1.49 Å and 1 In at 2.19 Å. A 4-fold site of O is empty, 4.07 Å from the Al and 1.81 Å from the N. Those two atoms are 2.44 Å apart.", "energy_eV": {"HSE06": 2959.022}, "of_which_Kumagai_Oba_correction_eV": 1.995}, {"method": "HSE06", "charge": 3, "stable_for_fermi_levels_eV": null, "net_spin_μB": 1, "structure": "One O lies between the sites, with 1 N at 1.35 Å, 1 Al at 1.98 Å, 1 In at 2.25 Å, 4 O at 2.75 to 2.82 Å and 1 Ga at 2.89 Å. One Al lies 0.48 Å from a 5-fold site of Zn, with 4 O at 1.74 to 1.98 Å and 1 N at 1.87 Å. One N lies 0.60 Å from a 4-fold site of O, with 1 O at 1.35 Å, 1 Al at 1.87 Å, 1 Ga at 2.04 Å and 1 Zn at 2.25 Å. A 4-fold site of O is empty, 1.16 Å from the O, 2.44 Å from the Al and 2.48 Å from the N. Its largest moments, in μB, are 0.50 on N and 0.36 on O.", "energy_eV": {"HSE06": 2959.296}, "of_which_Kumagai_Oba_correction_eV": 1.103}, {"method": "HSE06", "charge": 2, "stable_for_fermi_levels_eV": null, "net_spin_μB": 0, "structure": "One O lies between the sites, with 1 N at 1.53 Å, 1 Al at 1.86 Å, 1 In at 2.17 Å and 4 O at 2.79 to 2.80 Å. One Al lies 0.36 Å from a 5-fold site of Zn, with 4 O at 1.76 to 1.89 Å and 1 N at 1.89 Å. One N lies 0.37 Å from a 4-fold site of O, with 1 O at 1.53 Å, 1 Al at 1.89 Å and 2 Ga at 1.99 to 2.00 Å. A 4-fold site of O is empty, 1.09 Å from the O, 2.33 Å from the Al and 2.60 Å from the N.", "energy_eV": {"HSE06": 2959.626}, "of_which_Kumagai_Oba_correction_eV": 0.466}, {"method": "HSE06", "charge": 1, "stable_for_fermi_levels_eV": [0.57, 1.33], "net_spin_μB": 1, "structure": "One Al lies on a 5-fold site of Zn, with 4 O at 1.79 to 2.22 Å and 1 N at 1.91 Å. One N lies on a 4-fold site of O, with 1 Al at 1.91 Å, 2 Ga at 1.96 to 1.97 Å and 1 Zn at 2.55 Å. Those two atoms are 1.91 Å apart. Its largest moments, in μB, are 0.84 on N.", "energy_eV": {"HSE06": 2960.155}, "of_which_Kumagai_Oba_correction_eV": 0.122, "nearest_atoms": ["Al 0.82 0.48 -0.09", "N -0.82 -0.48 0.09", "O 0.84 2.25 0.15", "O 2.37 -0.39 0.16", "O 0.73 0.42 -1.93", "Ga -0.90 -2.43 -0.03", "Ga -2.56 0.44 -0.03", "O 0.83 0.48 2.13", "Zn -0.88 -0.50 2.64", "O -0.93 -2.39 2.14", "O -2.54 0.39 2.13", "O -2.55 0.42 -1.97", "O -0.91 -2.43 -1.98"], "next_state_found": {"method": "HSE06", "higher_by_eV": {"HSE06": 0.08}, "net_spin_μB": 1, "structure": "One N lies on a 4-fold site of O, with 2 Ga at 1.91 Å and 1 Zn at 1.97 Å. One Al lies on a 5-fold site of Zn, with 4 O at 1.77 to 1.81 Å. Those two atoms are 2.67 Å apart. Its largest moments, in μB, are 0.85 on N."}}, {"method": "HSE06", "charge": 0, "stable_for_fermi_levels_eV": [1.33, 2.98], "net_spin_μB": 0, "structure": "One N lies on a 4-fold site of O, with 2 Ga at 1.89 Å, 1 Zn at 1.96 Å and 1 Al at 2.00 Å. One Al lies on a 5-fold site of Zn, with 4 O at 1.82 to 1.95 Å and 1 N at 2.00 Å. Those two atoms are 2.00 Å apart.", "energy_eV": {"HSE06": 2961.487}, "of_which_Kumagai_Oba_correction_eV": 0, "nearest_atoms": ["N 0.02 0.01 1.00", "Al -0.02 -0.01 -1.00", "O 1.58 -0.88 -1.02", "O 0.02 1.81 -1.03", "O -1.65 -0.95 -0.97", "Ga -0.02 1.81 1.57", "Ga 1.56 -0.92 1.57", "O -0.09 -0.05 -2.94", "Zn -1.60 -0.92 1.57"], "next_state_found": {"method": "HSE06", "higher_by_eV": {"HSE06": 0.23}, "net_spin_μB": 0, "structure": "One Al lies on a 5-fold site of Zn, with 3 O at 1.80 to 1.85 Å and 1 N at 1.85 Å. One N lies on a 4-fold site of O, with 1 Al at 1.85 Å, 2 Ga at 1.91 Å and 1 Zn at 2.15 Å. Those two atoms are 1.85 Å apart."}}], "search": {"charges_tried": [-2, -1, 0, 1, 2, 3, 4, 5, 6, 7, 8], "r2SCAN_relaxations_in_the_small_cell": 724, "r2SCAN_relaxations_in_the_main_cell": 61, "HSE06_relaxations": 33}, "host_crystal": {"lattice": "relaxed in r²SCAN", "primitive_cell_Å": ["6.6339 0.0247 0.0277", "-1.6478 2.8541 0.0000", "1.6985 0.9806 8.6079"], "atoms_Å": ["Ga 1.6543 2.8578 0.0470", "In 1.6927 2.8800 5.5759", "Ga 0.0327 1.9216 2.4968", "O 1.6350 2.8467 2.2002", "O 0.0520 1.9327 0.3436", "O 6.6606 1.9428 4.4664", "O 5.0066 0.9878 6.7130", "Zn 1.6929 0.9774 8.5639", "In 5.0097 2.8923 5.5897", "Zn 3.3403 1.9285 2.5878", "O 5.0529 2.9173 2.3209", "O 3.2680 1.8868 0.2505", "O 3.3670 1.9440 4.5695", "O 1.6662 0.9620 6.5822"], "static_permittivity_in_r2SCAN_xx_yy_zz": [9.2, 9.1, 17.2], "supercells": {"small": {"atoms": 84, "nearest_image_Å": 9.9}, "main": {"atoms": 168, "nearest_image_Å": 13.2, "matrix": [[-2, -3, 1], [0, 3, -1], [-1, -3, -1]], "k_point": [0.147, 0.187, -0.292]}, "large": {"atoms": 336, "nearest_image_Å": 17.3}}}, "notes_on_the_results": {"notes_with_values_in_HSE06_unless_they_name_another_method": ["Al_Zn–N_O(+5) has rearranged so that its parts' sites are 3.80 Å apart, against 1.98 Å for the nearest such sites, so its binding and levels aren't those of a plain pair on nearest sites. One on neighbouring sites was 0.37 eV higher.", "Al_Zn–N_O(+5) moves, in r²SCAN, by +0.28 eV in the large cell, so its energy isn't converged with the size.", "Al_Zn–N_O(+5) has a charge correction of 2.9 eV, so its energy is less sure.", "Al_Zn–N_O(+5) fits a point charge poorly, so its correction may be off by 0.3 eV, by a rough estimate.", "Al_Zn–N_O(+5) has a state in which atoms of the host have joined or left their sites, which isn't counted, whether the host or a guest holds the further holes. It would lie under the less positive charges for a Fermi level below 0.65 eV. The state that is given lies 0.31 eV above it.", "Al_Zn–N_O(+6) has a state in which atoms of the host have joined or left their sites, which isn't counted, whether the host or a guest holds the further holes. It would lie under the less positive charges for a Fermi level below 0.32 eV.", "N_O(+5) moves, in r²SCAN, by +0.27 eV in the large cell, so its energy isn't converged with the size.", "N_O(+5) has a charge correction of 3.1 eV, so its energy is less sure.", "N_O(+5) fits a point charge poorly, so its correction may be off by 0.3 eV, by a rough estimate.", "N_O(+4) moves, in r²SCAN, by +0.24 eV in the large cell, so its energy isn't converged with the size.", "N_O(+4) fits a point charge poorly, so its correction may be off by 0.2 eV, by a rough estimate."]}, "run_times": ["search of many r²SCAN relaxations, four at a time, in the small cell, 14 runs (84 atoms): 949 to 2,531 s each on 16 vCPUs (AMD EPYC).", "r²SCAN relaxation, in the main cell, 67 runs: 69 to 417 s each on 8 vCPUs (AMD EPYC, Intel Xeon).", "HSE06 band edges, in the primitive cell (14 atoms): 20 s on 32 vCPUs (AMD EPYC).", "r²SCAN band edges, in the primitive cell, 2 runs (14 atoms): 8 to 75 s each on 32 vCPUs (AMD EPYC).", "HSE06 relaxation, in the main cell, 34 runs: 7 to 36 s each on one H100.", "r²SCAN relaxation, in the large cell: 64 s on 32 vCPUs (AMD EPYC).", "r²SCAN relaxation, in the large cell, 5 runs: 7 to 13 s each on one H100.", "PBE0 relaxation, in the main cell, 6 runs: 6 to 10 s each on one H100.", "PBE0 band edges, in the primitive cell (14 atoms): 19 s on 32 vCPUs (AMD EPYC)."]}